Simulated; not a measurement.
{"formula": "VB2", "space_group": "P6/mmm", "property": "relaxed structure and ground state", "method": {"name": "r²SCAN", "program": "VASP 6.6.1", "in_general": "The crystal is relaxed with density functional theory in VASP, a plane-wave PAW code, using r²SCAN, a meta-GGA functional, with spin. DFT starts from a learned potential's guess (PET-MAD or PET-OMat) where that lies near the starting structure, and from the starting structure too where the guess goes far. A few collinear magnetic orders are tried wherever a moment survives, and the relaxation keeps the starting symmetry unless such an order lowers it. All this is at 0 K, for perfectly ordered crystals, without zero-point energy, spin–orbit coupling, a Hubbard U or long-range dispersion forces. VASP gives the energies, forces and stresses, and our own optimiser moves the atoms and the cell, with the stress corrected for the finite cutoff."}, "structure": {"cell": {"a": 2.985, "c": 3.014}, "sites": [["V", "1a", 0, 0, 0], ["B", "2d", "1/3", "2/3", 0.5]], "relaxed_in": "r²SCAN", "starting_structure": "a measured one from the Crystallography Open Database", "before_relaxation": {"space_group": "P6/mmm", "cell": {"a": 2.998, "c": 3.056}, "sites": [["V", "1a", 0, 0, 0], ["B", "2d", "1/3", "2/3", 0.5]]}}, "values": {"volume_Å3_per_atom": 7.76, "density_g_per_cm3": 5.18, "formation_energy_eV_per_atom": -0.778, "cohesive_energy_eV_per_atom": 6.44, "band_gap_eV": 0.0, "magnetic_order": "none"}, "measured": ["Measured at 295 K: a = 2.998 Å and c = 3.056 Å (Terlan et al., Acta Crystallographica B, 2015; COD 2107290). The relaxed volume is 2.2% smaller."], "notes_on_the_results": {"notes": ["Relaxed VB₂: space group P6/mmm, 3 atoms in the primitive cell, 7.76 Å³ per atom, 5.18 g/cm³", "Neighbours: V has 12 B at 2.29 Å and 8 V (6 at 2.99 and 2 at 3.01 Å). B has 3 B at 1.72 Å and 6 V at 2.29 Å.", "Formation energy: −0.778 eV per atom, from bcc V (space group Im-3m) and α-rhombohedral B (space group R-3m).", "Cohesive energy: 6.44 eV per atom, from free atoms. The elements' own are V 4.65, B 6.16.", "Magnetism: no moments. No lower state came from starting with parallel or opposed spins.", "Band gap (r²SCAN): none, so it is a metal. The density of states at the Fermi level, averaged over about 0.1 eV, is 0.40 per eV per atom."]}, "run_times": {"this_calculation": ["VASP, r²SCAN single point, 11 runs (light settings): from 15 s (3 atoms, 1,188 k-points) to 1.7 min (6 atoms, 648 k-points, spin-polarised) on 4 vCPUs (Intel Xeon), summing to 7.5 min.", "The learned potential PET-OMat, finite-difference Hessian to precondition DFT's relaxation, 2 runs (3 atoms): 10 to 12 s each on 4 vCPUs (AMD EPYC).", "VASP, r²SCAN relaxation, 2 runs (3 atoms, 2 steps): 40 s (10×10×10 k-mesh) and 89 s (18×18×18 k-mesh) on 4 vCPUs (Intel Xeon).", "VASP, r²SCAN single point with band energies (3 atoms, 13×13×13 k-mesh, bands at 340 k-points): 50 s on 4 vCPUs (Intel Xeon).", "Together these used 44 vCPU-minutes."]}}